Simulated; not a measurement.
{"formula": "InRhSbO6", "space_group": "P-31c", "property": "orbital make-up of the electronic states", "method": {"name": "r²SCAN, with Löwdin's projections of the states", "program": "our DFT code", "known_error": "In our tests on 61 crystals, our DFT code and VASP agreed within 0.05 eV on a centre and 1 point on a share nine times in ten, but another choice of orbitals often changes a share by 10 to 60% of itself, and typically moves a centre by 0.1 eV, or by 0.3 for an early metal's d and 0.7 for a metal's p."}, "notes": ["Our DFT code projects the states on free atoms' orbitals, made orthogonal by Löwdin's method, and our own script averages over energy, so counts and shares are approximate.", "A shell's centre is the mean energy of the middle 80% of its filled states, over all its element's atoms, and its marks are the means around their 10% and 90% points. Its count includes its share of the bonds, so a formally empty shell has one too.", "What a shell has below the lowest energy that is counted, as in the 2s bands of N, O and F, is left out, so its count can be short.", "Energies are from the Fermi level, and states are counted down to −12 eV, or −17 for In 5s and Sb 5s. A shell may have gaps between its marks, so its centre is a mean and needn't be a level. Weight in a distant band can pull a mark far out, and the centre too.", "Densities of states are of both spins, and are converged to about 5%, except beside narrow peaks and in dips. Those at the Fermi level are averaged over about 0.1 eV, so beside a steep edge they take in its tail.", "The rest of the states lies in shells that aren't named, such as most elements' outer s, or in no orbital, as between the atoms. Most metals' empty p shells aren't projected on, so their neighbours' counts and shares take in part of that weight.", "These states are calculated without spin–orbit coupling, which would split In 5p and Sb 5p.", "The remaining notes are on the crystal's structure and ground state.", "Without a U, r²SCAN can turn an insulating oxide or halide with moments into a metal.", "The magnetic orders were compared without spin–orbit coupling, which is strong on Rh, and can change which is lowest.", "r²SCAN can give a metal moments that are too large, or that the real one lacks, and can choose the wrong order."], "caution": "The crystal's structure or ground state is in some doubt; see the notes after the results.", "structure": {"cell": {"a": 5.184, "c": 9.091}, "sites": [["In", "2b", 0, 0, 0], ["Rh", "2c", "1/3", "2/3", 0.25], ["Sb", "2d", "2/3", "1/3", 0.25], ["O", "12i", 0.0007, 0.352, 0.1333]], "relaxed_in": "r²SCAN", "starting_structure": "a calculated one from the Alexandria database"}, "values": {"filled_shells": {"In 5s": {"electrons_per_atom": 0.5, "centre_eV": -6.1, "lower_mark_eV": -8.1, "upper_mark_eV": -2.7}, "In 5p": {"electrons_per_atom": 0.7, "centre_eV": -4.62, "lower_mark_eV": -6.8, "upper_mark_eV": -2.0}, "Rh 4d": {"electrons_per_atom": 6.9, "centre_eV": -3.09, "lower_mark_eV": -6.4, "upper_mark_eV": -0.3}, "Sb 5s": {"electrons_per_atom": 0.7, "centre_eV": -8.56, "lower_mark_eV": -9.2, "upper_mark_eV": -3.9}, "Sb 5p": {"electrons_per_atom": 1.0, "centre_eV": -5.55, "lower_mark_eV": -6.9, "upper_mark_eV": -2.8}, "O 2p": {"electrons_per_atom": 4.9, "centre_eV": -3.58, "lower_mark_eV": -6.5, "upper_mark_eV": -1.3}}, "states_at_the_fermi_level_per_eV_per_atom": 0.32, "mean_states_per_eV_per_atom_in_ranges_from_the_fermi_level": {"−1.5 to 0 eV": 0.44, "−0.3 to 0 eV": 0.49, "0 to 0.3 eV": 0.19, "0 to 1.5 eV": 0.075}, "shares_at_the_fermi_level_percent": {"Rh 4d": 52, "O 2p": 44, "Sb 5p": 1, "Sb 5s": 1, "the rest": 2}, "states_at_the_fermi_level_per_eV_per_atom_of_its_element": {"In 5s": 0.012, "In 5p": 0.012, "Rh 4d": 1.51, "Sb 5s": 0.016, "Sb 5p": 0.021, "O 2p": 0.21}}, "ground_state": {"method": "r²SCAN", "program": "our DFT code", "energy_above_hull_meV_per_atom": 79, "magnetic_order": "ferromagnetic"}, "notes_on_the_results": {"notes": ["Within 1.5 eV of the Fermi level the density of states, per eV and atom and averaged over about 0.1 eV, is highest (0.70) at −0.40 eV. It stays above half of that from −0.72 to −0.03 eV. Within 1.5 eV of the Fermi level it is lowest (0.000) at +1.25 eV.", "The remaining notes are on the crystal's structure and ground state.", "The Rh ions lie on a symmetry axis and, by a rough count from the net moment, may have their d level partly filled. Uniform strains that split it led to no clearly lower state, but no run started from a Jahn–Teller distortion that alternates from ion to ion. So r²SCAN could have missed a gap that needs such a distortion, or an order of the orbitals or charges."]}, "run_times": {"this_property": ["Our DFT code, r²SCAN single point with density of states (18 atoms, 256 k-points, 1,800-point k-mesh for the density of states, spin-polarised): 46 s on 16 vCPUs (AMD EPYC)."]}}